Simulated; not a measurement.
{"formula": "Sc2AlVO6", "space_group": "R3", "property": "relaxed structure and formation energy", "method": {"name": "r²SCAN+U (U = 1 eV on V)", "program": "dft", "known_error": "On oxides and halides with a U in our tests, it missed measured formation enthalpies by 0.03 eV per atom and volumes by 1% on average. Its competing phases and elements may have used any of our builds. Put on one zero, their energies agreed within 0.13 meV per atom in nine of ten, but about one magnetic run in fifty ended in another state."}, "notes": ["A learned potential took the relaxation's first steps, and DFT finished it. No distortion of lower symmetry was looked for, except any that an order of spins or orbitals brings, so the crystal may be unstable against one.", "The hull is built from a list of measured and predicted phases of these elements, in the same method. Most of those were relaxed by a learned potential and then loosely by DFT, which in a few left the potential's cell as it was.", "The energies of the metals with a U, and of O₂, F₂ and Cl₂, each have a shift that is fitted to measured formation enthalpies.", "A label such as Sc1 counts that element's sites, in the structure's order.", "The formation energy is relative to hcp Sc (ferromagnetic in r²SCAN, unlike the real metal; the moments lower that metal by about 40 meV per Sc atom), fcc Al, V's fitted energy and O₂'s fitted energy.", "Our list of phases has no other structure of this formula, so none was compared.", "Its gap is called direct or indirect in the zone of the magnetic cell, which is twice as large as the crystal's primitive cell and folds its bands.", "In our tests on oxides, the gap in r²SCAN with a U missed measured ones by 0.5 eV on average, and was about as often too wide as too narrow.", "r²SCAN+U can choose the wrong magnetic order, or give one to a crystal that really has none."], "caution": "Some of these results are doubtful; see the notes after them.", "structure": {"cell": {"a": 5.133, "c": 13.593}, "sites": [["Sc", "3a", 0, 0, 0], ["Sc", "3a", 0, 0, 0.499], ["Al", "3a", 0, 0, 0.2116], ["V", "3a", 0, 0, 0.7123], ["O", "9b", 0.048, 0.3415, 0.2792], ["O", "9b", 0.0566, 0.695, 0.7834]], "relaxed_in": "r²SCAN+U (U = 1 eV on V)", "before_relaxation": {"source": "a calculated one from the Alexandria database", "space_group": "R3", "cell": {"a": 5.184, "c": 13.786}, "sites": [["Sc", "3a", 0, 0, 0], ["Sc", "3a", 0, 0, 0.4988], ["Al", "3a", 0, 0, 0.211], ["V", "3a", 0, 0, 0.7114], ["O", "9b", 0.0456, 0.3414, 0.2782], ["O", "9b", 0.0551, 0.6916, 0.7829]]}}, "values": {"formation_energy_eV_per_atom": -3.401, "energy_above_hull_meV_per_atom": 51, "band_gap_eV": 1.53, "gap_is_direct": false, "least_direct_gap_eV": 1.57, "density_g_per_cm3": 4.24, "volume_Å3_per_atom": 10.34, "magnetic_order": "antiferromagnetic", "kind_of_order_is_decided_in_this_method": true, "net_moment_μB_per_formula_unit": 0.0, "dimensions_of_bonding": 3, "is_polar": true, "nearest_neighbours_Å": {"Al–O": 1.88, "V–O": 1.98, "Sc–O": 2.04}, "neighbours": {"Sc1": "6 O (3 at 2.07 and 3 at 2.18 Å) [ScO₆ octahedron, angles 73 to 108°]", "Sc2": "6 O (3 at 2.04 and 3 at 2.21 Å) [ScO₆ octahedron, angles 76 to 110°]", "Al": "6 O (3 at 1.88 and 3 at 1.98 Å) [AlO₆ octahedron, angles 82 to 98°]", "V": "6 O (3 at 1.98 and 3 at 2.08 Å) [VO₆ octahedron, angles 82 to 98°]", "O1": "1 Al at 1.88 Å, 2 Sc at 2.07 and 2.21 Å and 1 V at 2.08 Å", "O2": "1 Al at 1.98 Å, 1 V at 1.98 Å and 2 Sc at 2.04 and 2.18 Å"}, "shortest_distances_of_other_pairs_Å": {"Sc–Al": 2.88, "Sc–V": 2.9, "Sc–Sc": 3.72, "Al–V": 3.72}, "lowest_mixture_of_other_formulas": [{"formula": "Sc3AlO6", "space_group": "R-3", "share_of_atoms": 0.667, "formation_energy_eV_per_atom": -3.81, "structure_is_from": "Alexandria"}, {"formula": "V2O3", "space_group": "C2/c", "share_of_atoms": 0.25, "formation_energy_eV_per_atom": -2.517, "structure_is_from": "the Materials Project"}, {"formula": "Al2O3", "space_group": "R-3c", "share_of_atoms": 0.083, "formation_energy_eV_per_atom": -3.397, "structure_is_from": "the Materials Project"}], "energy_above_that_mixture_meV_per_atom": 51}, "notes_on_the_results": {"notes": ["Through its 6 O, Sc1 shares a face with 1 Al, edges with 3 V, and corners with 6 Sc (Sc–O–Sc 122 to 123°) and 3 Al. Through its 6 O, Sc2 shares a face with 1 V, edges with 3 Al, and corners with 6 Sc (Sc–O–Sc 122 to 123°) and 3 V. Through its 6 O, Al shares a face with 1 Sc, edges with 3 Sc, and corners with 3 Sc and 6 V. Through its 6 O, V shares a face with 1 Sc, edges with 3 Sc, and corners with 3 Sc and 6 Al.", "Occupations of the d shells' natural orbitals, out of 1 for each spin, with U = 1 eV on V: V, majority 0.98 × 2, 0.24 × 2, 0.14 and minority 0.21 × 2, 0.10, 0.08 × 2.", "The electrons with a U may settle in several states, and this is the lowest that a search found in this cell."]}, "run_times": {"relaxation_and_ground_state": ["The learned potential PET-OMat, first guess at the structure, which DFT may not use (10 atoms): 8 s on 4 vCPUs (AMD EPYC).", "r²SCAN+U single point (10 atoms, 98 k-points, spin-polarised): 20 s on 4 vCPUs (AMD EPYC).", "r²SCAN+U search for the lowest filling of the orbitals, 2 runs (spin-polarised, light settings): 18 s (20 atoms, 18 k-points) and 28 s (10 atoms, 3×3×3 k-mesh) on 4 vCPUs (AMD EPYC).", "r²SCAN+U single point, 8 runs: from 8 s (10 atoms, 4×4×4 k-mesh, light settings) to 29 s (20 atoms, 32 k-points, spin-polarised, light settings) on 4 vCPUs (AMD EPYC), summing to 2.5 min.", "r²SCAN+U single point, 3 runs (spin-polarised): from 11 s (10 atoms, 432 k-points) to 45 s (20 atoms, 256 k-points) on 16 vCPUs (AMD EPYC), summing to 71 s.", "r²SCAN+U relaxation (10 atoms, 98 k-points, spin-polarised, 6 steps): 11 s on 16 vCPUs (AMD EPYC).", "r²SCAN+U single point with band energies, 2 runs (20 atoms, 256 k-points, spin-polarised): 41 s (bands at 22 k-points) and 65 s (bands at 132 k-points) on 16 vCPUs (AMD EPYC).", "Together these used 65 vCPU-minutes."]}}